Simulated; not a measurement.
{"material": "P4/mmm MnIr(110) on Fm-3m Ca(110)", "family": "joints between two conductors", "design": {"substrate": "Ca", "film": "MnIr", "fit": 1}, "method": "One abrupt interface between two stoichiometric slabs in vacuum, at 0 K, with the film strained to the substrate. Indices are on the axes of each space group's standard setting. Each crystal was relaxed beforehand in r²SCAN+rVV10 in VASP. The learned potential PET-MAD ranked its faces and endings, and with D3 chose the arrangement, and but for magnetic metals and some other magnets set the film's thinning and inner displacements and each slab's far face, which DFT holds as they are. r²SCAN+rVV10 in our DFT code (PAW, 480 eV, dipole correction) relaxed up to 6 Å on each side of the interface, and the same atoms of each slab alone, for up to three pairs of endings. The values are those of the pair with the highest work of separation less the cost of its two cuts, which is the potential's less what the bare slabs gain in DFT.", "check_against_measurements": {"summary": "The works were compared with published values for 30 pairs. The 6 pairs of solid elements, whose values rest on estimated surface energies, were 0.27 J/m² off (root mean square), but the 24 of a metal on a carbide, nitride or boride, mostly measured as liquid drops and then raised by 28% (the median by which the solid metals' calculated surface energies exceed their liquids' measured surface tensions), were 1.3 J/m² too high on average, and their differences hardly beat predicting none (1.15 against 1.26 J/m²). The work functions of 41 faces, nearly all of elements, were 0.31 eV off, and 0.11 eV too low on average. Works between other compounds, and the distance, are unchecked. About a fifth of the library was added after this comparison: most of its magnets, ordered alloys and semimetals, every crystal of over 24 atoms, and those with Pr, Nd or a noble gas.", "properties": {"work of separation": {"bar": "missed, with an error in a change of 1.18 J/m², against a bar of 0.45 and 1.44 for predicting no change", "least_change_taken_as_resolved": "1.45 J/m²"}, "contact potential": {"bar": "missed, with an error in a change of 0.41 eV, against a bar of 0.30 and 0.82 for predicting no change", "least_change_taken_as_resolved": "0.45 eV"}}}, "warnings": ["r²SCAN often makes a magnetic metal's moments too large, as it may MnIr's.", "Nothing tests how far the two crystals would react in time, or whether this interface could be grown. Other faces, endings or oxygen contents can give very different values."], "caution": "Some of these results are doubtful; see the notes after them.", "substrate": {"formula": "Ca", "space_group": "Fm-3m", "lattice_lengths_A": [5.555, 5.555, 5.555], "face": "(110)", "cells_in_the_ending": 1, "outer_planes_before_relaxing": "Ca, Ca at 2.0 Å", "bare_work_function_eV": 2.92}, "film": {"formula": "MnIr", "space_group": "P4/mmm", "lattice_lengths_A": [2.728, 2.728, 3.598], "face": "(110)", "cells_in_the_ending": 1, "outer_planes_before_relaxing": "MnIr, MnIr at 1.9 Å", "on_the_relaxed_bare_face": "each element's outermost atom lies at a depth of 0.0 Å for Mn and 0.1 Å for Ir", "note": "The lattice lengths are the unstrained crystal's, and the bare levels the strained film's.", "bare_work_function_eV": 4.83}, "fit": "3 cells of MnIr(110) on 2 of Ca(110), with [1-10] along [1-10], in 43.6 Å² and 48 atoms; the film is strained by +2.9% and +1.8% in the plane and −2.6% along its normal", "values": {"work_of_separation_J_per_m2": 2.59, "shortest_distance_across_A": 2.91, "contact_potential_eV": 1.91}, "standard_errors": {}, "definitions": {"work_of_separation_J_per_m2": "The energy to part the interface into two relaxed slabs, with the film still strained.", "shortest_distance_across_A": "The shortest distance between an atom of the substrate and one of the film.", "contact_potential_eV": "The film's work function less the substrate's, on the bare faces that join."}, "search": ["the learned potential PET-MAD, with D3's dispersion, relaxed 32 placings, and has a work of separation of 2.43 J/m² for this one", "MnIr ends, before relaxing and in one cell of its face, in MnIr, MnIr at 1.9 Å", "MnIr's (110) is (100) on the fcc-like axes that are often used for it", "the potential has no spin, and was given V in place of Mn", "in the search, magnetic MnIr kept its bulk's structure throughout"], "other_endings": [], "bonding": "shortest distance across 2.91 Å (Ir–Ca, the film's atom first); contacts within 1.17 times their covalent radii and 0.7 Å of both atoms' shortest: Ir–Ca 13.7 per nm² at 2.91–3.01 Å, Mn–Ca 13.7 per nm² at 3.07–3.12 Å", "magnetism": ["bulk MnIr is antiferromagnetic, with 3.4 µB on Mn, which came lowest from 6 collinear starts in VASP's r²SCAN before it was relaxed, by 252 meV for each magnetic atom; longer and non-collinear orders weren't tried, and the real crystal's may differ", "in our DFT code's spheres, which differ from VASP's, its magnetic atoms nearest the interface have 3.8 µB on Mn, against 4.0 µB on Mn at the bare face; inside the slab they have 3.4 µB on Mn", "MnIr's cells are counted as magnetic ones, and its slab's moments needn't cancel", "with spins started as in the bulk, the joined cell has 0.1 µB, and its parts 0.4"], "moments_of_the_structures_atoms_bohr_magnetons": [0.01, -0.02, -0.0, -0.0, -0.0, -0.01, -0.01, -0.03, 0.03, -0.04, -0.0, -0.02, 0.13, -3.93, 3.55, 0.1, 0.06, -3.43, 3.52, -0.09, -0.06, -3.56, 3.76, -0.07, 0.13, -3.93, 3.55, 0.1, 0.06, -3.43, 3.51, -0.08, -0.06, -3.55, 3.77, -0.08, 0.13, -3.93, 3.55, 0.1, 0.06, -3.43, 3.52, -0.08, -0.05, -3.56, 3.77, -0.08], "structure": {"cell_A": [[3.928, 0.0, 0.0], [0.0, 11.11, 0.0], [0.0, 0.0, 34.56]], "symbols": "Ca Ca Ca Ca Ca Ca Ca Ca Ca Ca Ca Ca Ir Mn Mn Ir Ir Mn Mn Ir Ir Mn Mn Ir Ir Mn Mn Ir Ir Mn Mn Ir Ir Mn Mn Ir Ir Mn Mn Ir Ir Mn Mn Ir Ir Mn Mn Ir", "substrate_atoms": 12, "positions_from_the_learned_potential_A": [[1.96, 2.77, 6.63], [3.93, 11.1, 8.52], [1.97, 2.78, 10.45], [3.9, 0.77, 12.95], [1.95, 2.8, 16.08], [1.96, 10.28, 16.17], [1.96, 8.33, 6.63], [3.93, 5.55, 8.52], [1.97, 8.33, 10.45], [3.91, 4.81, 12.94], [0.03, 8.35, 13.64], [1.97, 6.43, 16.17], [0.01, 0.93, 27.93], [1.97, 10.19, 27.93], [0.01, 10.19, 26.05], [1.97, 0.93, 26.05], [0.01, 0.93, 24.17], [1.97, 10.19, 24.17], [0.01, 10.19, 22.29], [1.97, 0.93, 22.29], [0.01, 0.93, 20.42], [1.97, 10.19, 20.42], [0.01, 10.19, 18.54], [1.97, 0.93, 18.54], [0.01, 4.63, 27.93], [1.97, 2.78, 27.93], [0.01, 2.78, 26.05], [1.97, 4.63, 26.05], [0.01, 4.63, 24.17], [1.97, 2.78, 24.17], [0.01, 2.78, 22.29], [1.97, 4.63, 22.29], [0.01, 4.63, 20.42], [1.97, 2.78, 20.42], [0.01, 2.78, 18.54], [1.97, 4.63, 18.54], [0.01, 8.34, 27.93], [1.97, 6.49, 27.93], [0.01, 6.49, 26.05], [1.97, 8.34, 26.05], [0.01, 8.34, 24.17], [1.97, 6.49, 24.17], [0.01, 6.49, 22.29], [1.97, 8.34, 22.29], [0.01, 8.34, 20.42], [1.97, 6.49, 20.42], [0.01, 6.49, 18.54], [1.97, 8.34, 18.54]], "relaxed_positions_A": [[1.96, 2.77, 6.63], [3.93, 11.1, 8.52], [1.97, 2.78, 10.45], [3.92, 0.76, 12.94], [1.96, 2.8, 16.16], [1.97, 10.27, 16.24], [1.96, 8.33, 6.63], [3.93, 5.55, 8.52], [1.97, 8.33, 10.45], [3.92, 4.85, 12.92], [0.02, 8.34, 13.64], [1.98, 6.42, 16.24], [0.01, 0.94, 27.99], [1.97, 10.19, 27.99], [0.01, 10.19, 26.11], [1.97, 0.94, 26.11], [0.01, 0.94, 24.23], [1.97, 10.19, 24.23], [0.01, 10.19, 22.33], [1.97, 0.94, 22.33], [0.01, 0.94, 20.41], [1.97, 10.2, 20.44], [0.01, 10.2, 18.6], [1.97, 0.95, 18.54], [0.01, 4.64, 27.99], [1.97, 2.79, 27.99], [0.01, 2.79, 26.11], [1.97, 4.64, 26.11], [0.01, 4.64, 24.23], [1.97, 2.79, 24.23], [0.01, 2.79, 22.33], [1.97, 4.64, 22.33], [0.01, 4.63, 20.41], [1.97, 2.79, 20.45], [0.01, 2.79, 18.58], [1.97, 4.62, 18.54], [0.01, 8.34, 27.99], [1.97, 6.49, 27.99], [0.01, 6.49, 26.11], [1.97, 8.34, 26.11], [0.01, 8.34, 24.23], [1.97, 6.49, 24.23], [0.01, 6.49, 22.33], [1.97, 8.34, 22.33], [0.01, 8.34, 20.4], [1.97, 6.49, 20.44], [0.01, 6.49, 18.6], [1.97, 8.34, 18.53]], "largest_force_eV_per_A": 0.04}, "notes_on_the_results": {"warnings": ["The joined cell has rearranged, moving an atom of Ca in Ca by 2.1 Å, and another search could end elsewhere.", "In the joined cell, through much of the slab of Ca, some distances between neighbours have changed by about 0.8 Å beyond any strain, so it may no longer have the structure that is named."]}, "run_times": ["structure search with the learned potential PET-MAD and D3 (48 atoms): 82 s on 16 vCPUs (Intel Xeon).", "r²SCAN+rVV10 relaxation of a slab in our DFT code, 2 runs (36 to 48 atoms): 90 to 2,001 s each on 16 vCPUs (Intel Xeon).", "r²SCAN+rVV10 single point of a slab in our DFT code, 2 runs (36 to 48 atoms): 36 to 1,883 s each on 16 vCPUs (AMD EPYC, Intel Xeon).", "r²SCAN+rVV10 relaxation of a slab in our DFT code (12 atoms): 34 s on 16 vCPUs (Intel Xeon).", "r²SCAN+rVV10 single point of a slab in our DFT code (12 atoms): 51 s on 16 vCPUs (Intel Xeon)."]}